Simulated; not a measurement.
{"formula": "MnTiO3", "space_group": "Pnma", "property": "magnetocrystalline anisotropy and orbital moments", "method": {"name": "r²SCAN with spin–orbit coupling, in the projected form, by second variation, without the spins' canting", "program": "dft", "known_error": "On insulators with first-row d³ or high-spin d⁵ ions in our tests, it missed the measured anisotropy by up to 0.35 meV per magnetic atom. On eight of those in the DFT code, second variation missed by up to 0.13 meV, which was half of that crystal's measured value, and gave the wrong sign for one with a tiny anisotropy. r²SCAN has no unique form for spins that can tilt. On 60 random magnets with small cells, in the DFT code but with older PAW data and coarser k-meshes, the spin–orbit part in its multicollinear form, which we trust less, differed from the projected form's by a median of 21%, and had the other sign for 6."}, "notes": ["These values belong to the calculated collinear order, which may well not be the real one, and another order would have others.", "In the calculated order, spins are opposed in all of the Mn–Mn pairs at 3.63 Å and in none at 3.79 Å. The real crystal's pattern can be another.", "Spin–orbit coupling is added to the collinear state by second variation. In r²SCAN the spin moments within atomic spheres are Mn ±4.13 μB. This calculation leaves out the U, so its moments and gap differ from the ground state's. Without spin–orbit coupling, and on a rough k-mesh, the gap is about 1.4 eV.", "The anisotropy is for 0 K, and includes the dipolar energy.", "The remaining notes are on the crystal's structure and ground state.", "A real form can lie above another if it is made at high pressure or temperature. DFT can also misrank two forms, as r²SCAN puts rutile above anatase, and hcp Co above bcc.", "In our tests on oxides of divalent Mn or Ni, the gap in r²SCAN with a U was mostly too narrow, by up to 1.8 eV.", "r²SCAN+U can choose the wrong magnetic order, or give one to a crystal that really has none."], "caution": "The crystal's structure or ground state is in some doubt; see the notes after the results.", "values": {"anisotropy_constant_MJ_per_m3": 0.25, "anisotropy_energy_meV_per_magnetic_atom": 0.08, "easy_axis": "b", "hard_axis": "a", "direction_is_clear_of_the_known_error": false}, "structure": {"cell": {"a": 5.35, "b": 7.494, "c": 5.158}, "sites": [["Mn", "4c", 0.0527, 0.25, 0.4874], ["Ti", "4a", 0, 0, 0], ["O", "4c", 0.4545, 0.25, 0.6146], ["O", "8d", 0.1946, 0.5602, 0.6904]], "relaxed_in": "r²SCAN+U (U = 1.7 eV on Mn and 1.4 eV on Ti)", "starting_structure": "a calculated one from the Materials Project"}, "ground_state": {"method": "r²SCAN+U", "program": "dft", "energy_above_hull_meV_per_atom": 51, "magnetic_order": "antiferromagnetic"}, "notes_on_the_results": {"notes": ["The easiest direction comes out as b. Spins along c cost 0.080 meV per magnetic atom more, and along a, the hardest, 0.084. The barrier between the first two is K = 0.248 MJ/m³. In our tests on insulators semilocal functionals have missed by as much as this K, so which direction is easiest is in some doubt.", "In meV per magnetic atom, the energy along c less that along b is made of +0.001 from spin–orbit coupling in second variation and +0.079 from the dipolar fields between the atoms (without a sample's shape). Half the change in each element's spin–orbit energy is Mn −0.001, Ti −0.001, O +0.002. That splits what two elements cause together equally between them, and would add up to the first part if second order were exact.", "Orbital moments projected on orthogonalised (Löwdin) atomic orbitals are all under 0.002 μB.", "The dipolar part is summed over the spin density of the run without spin–orbit coupling. It leaves out each atom's field on itself, taking an atom to be all the points that lie nearest to it. With touching spheres as the atoms, it would be +0.084 meV per magnetic atom, in place of +0.079.", "In its projected form, r²SCAN sees the spin density only along the direction that is being tested, so a tilt of the spins away from that direction has no exchange field. Symmetry lets the spins cant when they lie along some of these directions. The projected form leaves out the energy of that canting, which can exceed the whole anisotropy, and reverse its sign. Second variation in the multicollinear form, which includes canting but can also give an ion a false anisotropy, above all one of spin ½, would make the whole energy along c less that along b +0.066 meV per magnetic atom, in place of +0.080.", "The finest k-mesh has 432 points, with a smearing of 0.05 eV. The directions are compared by their free energies at that smearing. The PAW data and the cutoff, of 594 eV, are the defaults of the DFT code.", "The remaining notes are on the crystal's structure and ground state.", "The crystal lies 51 meV per atom above another structure of this formula, a measured one (COD 9007384) in space group R-3."]}, "run_times": {"this_property": ["r²SCAN single point (20 atoms, 54 k-points, spin-polarised): 69 s on 4 vCPUs (Intel Xeon).", "NumPy and SciPy, dipolar sum over the spin density: 37 s on 4 vCPUs (Intel Xeon).", "r²SCAN single point with force-theorem magnetic anisotropy, continued from the converged state, 2 runs (20 atoms, 54 k-points, 432-point k-mesh for the non-self-consistent bands, spin-polarised): 12 to 15 min each on 4 vCPUs (Intel Xeon).", "Together these used 2.0 vCPU-hours."]}}